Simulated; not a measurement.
{"material": "amorphous Mg₀.₆Al₀.₄O₀.₇₃N₀.₃₁ on GaN", "family": "amorphous insulators on GaN and silicon carbide", "design": {"channel": "GaN", "host": "Mg", "guest": "Al", "share": 0.4, "nitrogen": 0.3}, "what": "one periodic stack of amorphous Mg₀.₆Al₀.₄O₀.₇₃N₀.₃₁ and GaN(0001), with two interfaces", "formula": "Al28Ga120Mg42H18N144O57", "method": "Quenched from the melt with the learned potential PET-MAD, and partly relaxed in r²SCAN with the channel's inner planes held. The barriers use this stack's line-up, HSE06 edges for the channel, and dielectric-dependent PBE0 edges for the vibrating glass. The channel is two mirrored halves, whose backs are capped with hydrogen and face each other across a gap.", "check_against_measurements": {"summary": "Barriers for holes were compared with 18 photoemission values from three groups, mostly of simple oxides on GaN. A change of insulator within one group's values was 0.63 eV off, against 1.03 eV for predicting no change, but among the metal oxides alone it was hardly better than predicting no change. Barriers for electrons failed the same check (1.6 eV off, no better than no change), and oxynitrides, the interface's own dipole and the other properties are unchecked.", "properties": {"barrier for holes": {"bar": "missed, with an error in a change of 0.63 eV, where 0.5 was allowed and predicting no change gives 1.03", "least_change_taken_as_resolved": "0.65 eV"}}, "failed": {"barrier for electrons": "an error in a change of 1.63 eV, against a bar of 0.50 and 1.60 for predicting no change"}}, "known_limit": "Against 12 measured cases on GaN and SiC, ten of this method's conduction edges were within about 0.8 eV, as often high as low. MgO's was about 3 eV too low, and that of an oxide of Al and Ti 1.5 eV too high. So a change in the barrier for electrons between insulators was no better than predicting none.", "caveats": ["By our own rule, a cell is partly crystallised if its cations' strongest Bragg peak is over half a perfect crystal's. Glassy ones have 0.15 to 0.4 of it, and some lie between.", "The hybrid's gaps of these glasses can miss those of real films by about 2 eV either way. Silica's is 9.9 eV against a measured 8.9 (Afanas'ev and Stesmans, 2000), and MgO's barriers on GaN are 2.3 eV for holes and 0.1 for electrons, against a measured 1.2 and 2.8 (Supardan and colleagues, 2019)."], "why_null": "On GaN, this method put the conduction edge about 3 eV too low for MgO, and 1.5 eV too high for an oxide of Al and Ti, so it gives no barrier for electrons for insulators like those.", "against_photoemission": "This very pair wasn't compared. In the check's MgO on GaN, the insulator's conduction edge over the channel's valence edge is 2.91 eV below one group's measured value, and the barrier for holes is 1.12 eV above one group's measured value. Nitrogen moves the valence edge, and this design may miss by another amount.", "quench_ps": 13.8, "partly_crystallised": false, "strongest_bragg_peak_of_the_cations": 0.266, "barriers_ev": {"electrons": null, "holes": 0.35}, "r2scan_gap_at_one_k_point_ev": 0.814, "largest_force_left_ev_angstrom": 0.119, "structure_from_learned_potential": {"lattice_angstrom": [[9.567, 5.524, 0.0], [-9.567, 5.524, 0.0], [0.0, 0.0, 48.517]], "sites_fractional": [["Ga", 0.0057, 0.5061, 0.5776], ["Ga", 0.1754, 0.8382, 0.5804], ["Ga", 0.0069, 0.0048, 0.5746], ["Ga", 0.1701, 0.3358, 0.5772], ["Ga", 0.3392, 0.6739, 0.5771], ["Ga", 0.3414, 0.1708, 0.5777], ["Ga", 0.4996, 0.51, 0.5814], ["Ga", 0.6706, 0.8373, 0.5764], ["Ga", 0.5058, 0.0063, 0.5789], ["Ga", 0.6705, 0.3376, 0.5787], ["Ga", 0.8373, 0.6722, 0.5758], ["Ga", 0.8369, 0.1745, 0.5776], ["N", 0.1711, 0.672, 0.5655], ["N", 0.3382, 0.0017, 0.5648], ["N", 0.1728, 0.1703, 0.5638], ["N", 0.3343, 0.5059, 0.5645], ["N", 0.5041, 0.8393, 0.5645], ["N", 0.5056, 0.3427, 0.5657], ["N", 0.6695, 0.6703, 0.565], ["N", 0.8394, 0.0073, 0.565], ["N", 0.6702, 0.171, 0.5647], ["N", 0.8382, 0.5045, 0.5648], ["N", 0.0076, 0.8378, 0.5647], ["N", 0.0028, 0.3386, 0.5648], ["Ga", 0.1673, 0.6677, 0.5249], ["Ga", 0.3338, 1.0, 0.5249], ["Ga", 0.1685, 0.1678, 0.524], ["Ga", 0.3343, 0.5008, 0.5247], ["Ga", 0.4999, 0.8344, 0.5244], ["Ga", 0.5009, 0.3352, 0.5255], ["Ga", 0.6658, 0.6658, 0.5247], ["Ga", 0.8338, 0.0012, 0.5243], ["Ga", 0.6664, 0.1671, 0.5247], ["Ga", 0.8334, 0.4995, 0.5246], ["Ga", 0.0017, 0.8335, 0.5243], ["Ga", 0.0005, 0.3341, 0.5245], ["N", 0.0, 0.5, 0.5116], ["N", 0.1667, 0.8333, 0.5116], ["N", 0.0, 0.0, 0.5116], ["N", 0.1667, 0.3333, 0.5116], ["N", 0.3333, 0.6667, 0.5116], ["N", 0.3333, 0.1667, 0.5116], ["N", 0.5, 0.5, 0.5116], ["N", 0.6667, 0.8333, 0.5116], ["N", 0.5, 0.0, 0.5116], ["N", 0.6667, 0.3333, 0.5116], ["N", 0.8333, 0.6667, 0.5116], ["N", 0.8333, 0.1667, 0.5116], ["Ga", 0.0, 0.5, 0.4712], ["Ga", 0.1667, 0.8333, 0.4712], ["Ga", 0.0, 0.0, 0.4712], ["Ga", 0.1667, 0.3333, 0.4712], ["Ga", 0.3333, 0.6667, 0.4712], ["Ga", 0.3333, 0.1667, 0.4712], ["Ga", 0.5, 0.5, 0.4712], ["Ga", 0.6667, 0.8333, 0.4712], ["Ga", 0.5, 0.0, 0.4712], ["Ga", 0.6667, 0.3333, 0.4712], ["Ga", 0.8333, 0.6667, 0.4712], ["Ga", 0.8333, 0.1667, 0.4712], ["N", 0.1667, 0.6667, 0.458], ["N", 0.3333, 1.0, 0.458], ["N", 0.1667, 0.1667, 0.458], ["N", 0.3333, 0.5, 0.458], ["N", 0.5, 0.8333, 0.458], ["N", 0.5, 0.3333, 0.458], ["N", 0.6667, 0.6667, 0.458], ["N", 0.8333, 1.0, 0.458], ["N", 0.6667, 0.1667, 0.458], ["N", 0.8333, 0.5, 0.458], ["N", 0.0, 0.8333, 0.458], ["N", 1.0, 0.3333, 0.458], ["Ga", 0.1667, 0.6667, 0.4177], ["Ga", 0.3333, 1.0, 0.4177], ["Ga", 0.1667, 0.1667, 0.4177], ["Ga", 0.3333, 0.5, 0.4177], ["Ga", 0.5, 0.8333, 0.4177], ["Ga", 0.5, 0.3333, 0.4177], ["Ga", 0.6667, 0.6667, 0.4177], ["Ga", 0.8333, 1.0, 0.4177], ["Ga", 0.6667, 0.1667, 0.4177], ["Ga", 0.8333, 0.5, 0.4177], ["Ga", 0.0, 0.8333, 0.4177], ["Ga", 1.0, 0.3333, 0.4177], ["N", 0.0, 0.5, 0.4045], ["N", 0.1667, 0.8333, 0.4045], ["N", 0.0, 0.0, 0.4045], ["N", 0.1667, 0.3333, 0.4045], ["N", 0.3333, 0.6667, 0.4045], ["N", 0.3333, 0.1667, 0.4045], ["N", 0.5, 0.5, 0.4045], ["N", 0.6667, 0.8333, 0.4045], ["N", 0.5, 0.0, 0.4045], ["N", 0.6667, 0.3333, 0.4045], ["N", 0.8333, 0.6667, 0.4045], ["N", 0.8333, 0.1667, 0.4045], ["Ga", 0.0, 0.5, 0.3642], ["Ga", 0.1667, 0.8333, 0.3642], ["Ga", 0.0, 0.0, 0.3642], ["Ga", 0.1667, 0.3333, 0.3642], ["Ga", 0.3333, 0.6667, 0.3642], ["Ga", 0.3333, 0.1667, 0.3642], ["Ga", 0.5, 0.5, 0.3642], ["Ga", 0.6667, 0.8333, 0.3642], ["Ga", 0.5, 0.0, 0.3642], ["Ga", 0.6667, 0.3333, 0.3642], ["Ga", 0.8333, 0.6667, 0.3642], ["Ga", 0.8333, 0.1667, 0.3642], ["N", 0.1667, 0.6667, 0.351], ["N", 0.3333, 1.0, 0.351], ["N", 0.1667, 0.1667, 0.351], ["N", 0.3333, 0.5, 0.351], ["N", 0.5, 0.8333, 0.351], ["N", 0.5, 0.3333, 0.351], ["N", 0.6667, 0.6667, 0.351], ["N", 0.8333, 1.0, 0.351], ["N", 0.6667, 0.1667, 0.351], ["N", 0.8333, 0.5, 0.351], ["N", 0.0, 0.8333, 0.351], ["N", 1.0, 0.3333, 0.351], ["H", 0.3333, 1.0, 0.33], ["H", 0.1667, 0.1667, 0.33], ["H", 0.3333, 0.5, 0.33], ["H", 0.5, 0.8333, 0.33], ["H", 0.6667, 0.6667, 0.33], ["H", 0.6667, 0.1667, 0.33], ["H", 0.8333, 0.5, 0.33], ["H", 0.0, 0.8333, 0.33], ["H", 1.0, 0.3333, 0.33], ["Ga", 0.9945, 0.495, 0.9972], ["Ga", 0.1703, 0.832, 0.0003], ["Ga", 0.006, 0.9981, 0.9966], ["Ga", 0.1761, 0.3395, 0.9962], ["Ga", 0.3387, 0.6654, 0.0049], ["Ga", 0.3352, 0.1666, 0.0075], ["Ga", 0.502, 0.5006, 0.0069], ["Ga", 0.6702, 0.8353, 0.0069], ["Ga", 0.5087, 0.999, 0.9968], ["Ga", 0.6593, 0.3328, 0.9961], ["Ga", 0.8403, 0.6663, 0.9927], ["Ga", 0.8418, 0.1745, 0.9951], ["N", 0.1664, 0.6637, 0.0129], ["N", 0.3396, 0.0002, 0.0127], ["N", 0.1663, 0.1662, 0.0123], ["N", 0.3355, 0.4975, 0.0155], ["N", 0.5052, 0.8373, 0.0154], ["N", 0.4995, 0.3339, 0.0156], ["N", 0.6724, 0.6672, 0.0119], ["N", 0.8407, 0.0015, 0.0116], ["N", 0.6702, 0.1692, 0.011], ["N", 0.829, 0.4989, 0.0114], ["N", 0.0028, 0.8328, 0.0116], ["N", 0.0085, 0.3367, 0.0118], ["Ga", 0.164, 0.6649, 0.0534], ["Ga", 0.3343, 0.9977, 0.0539], ["Ga", 0.1642, 0.167, 0.0535], ["Ga", 0.3315, 0.4981, 0.0551], ["Ga", 0.5002, 0.8352, 0.0551], ["Ga", 0.5022, 0.3332, 0.0556], ["Ga", 0.67, 0.6671, 0.0543], ["Ga", 0.8371, 0.0039, 0.0531], ["Ga", 0.6681, 0.1677, 0.0515], ["Ga", 0.8327, 0.4998, 0.0516], ["Ga", 0.9993, 0.8329, 0.0521], ["Ga", 0.0008, 0.3344, 0.052], ["N", 0.0, 0.5, 0.0667], ["N", 0.1667, 0.8333, 0.0667], ["N", 0.0, 0.0, 0.0667], ["N", 0.1667, 0.3333, 0.0667], ["N", 0.3333, 0.6667, 0.0667], ["N", 0.3333, 0.1667, 0.0667], ["N", 0.5, 0.5, 0.0667], ["N", 0.6667, 0.8333, 0.0667], ["N", 0.5, 0.0, 0.0667], ["N", 0.6667, 0.3333, 0.0667], ["N", 0.8333, 0.6667, 0.0667], ["N", 0.8333, 0.1667, 0.0667], ["Ga", 0.0, 0.5, 0.1071], ["Ga", 0.1667, 0.8333, 0.1071], ["Ga", 0.0, 0.0, 0.1071], ["Ga", 0.1667, 0.3333, 0.1071], ["Ga", 0.3333, 0.6667, 0.1071], ["Ga", 0.3333, 0.1667, 0.1071], ["Ga", 0.5, 0.5, 0.1071], ["Ga", 0.6667, 0.8333, 0.1071], ["Ga", 0.5, 0.0, 0.1071], ["Ga", 0.6667, 0.3333, 0.1071], ["Ga", 0.8333, 0.6667, 0.1071], ["Ga", 0.8333, 0.1667, 0.1071], ["N", 0.1667, 0.6667, 0.1203], ["N", 0.3333, 1.0, 0.1203], ["N", 0.1667, 0.1667, 0.1203], ["N", 0.3333, 0.5, 0.1203], ["N", 0.5, 0.8333, 0.1203], ["N", 0.5, 0.3333, 0.1203], ["N", 0.6667, 0.6667, 0.1203], ["N", 0.8333, 1.0, 0.1203], ["N", 0.6667, 0.1667, 0.1203], ["N", 0.8333, 0.5, 0.1203], ["N", 0.0, 0.8333, 0.1203], ["N", 1.0, 0.3333, 0.1203], ["Ga", 0.1667, 0.6667, 0.1606], ["Ga", 0.3333, 1.0, 0.1606], ["Ga", 0.1667, 0.1667, 0.1606], ["Ga", 0.3333, 0.5, 0.1606], ["Ga", 0.5, 0.8333, 0.1606], ["Ga", 0.5, 0.3333, 0.1606], ["Ga", 0.6667, 0.6667, 0.1606], ["Ga", 0.8333, 1.0, 0.1606], ["Ga", 0.6667, 0.1667, 0.1606], ["Ga", 0.8333, 0.5, 0.1606], ["Ga", 0.0, 0.8333, 0.1606], ["Ga", 1.0, 0.3333, 0.1606], ["N", 0.0, 0.5, 0.1738], ["N", 0.1667, 0.8333, 0.1738], ["N", 0.0, 0.0, 0.1738], ["N", 0.1667, 0.3333, 0.1738], ["N", 0.3333, 0.6667, 0.1738], ["N", 0.3333, 0.1667, 0.1738], ["N", 0.5, 0.5, 0.1738], ["N", 0.6667, 0.8333, 0.1738], ["N", 0.5, 0.0, 0.1738], ["N", 0.6667, 0.3333, 0.1738], ["N", 0.8333, 0.6667, 0.1738], ["N", 0.8333, 0.1667, 0.1738], ["Ga", 0.0, 0.5, 0.2141], ["Ga", 0.1667, 0.8333, 0.2141], ["Ga", 0.0, 0.0, 0.2141], ["Ga", 0.1667, 0.3333, 0.2141], ["Ga", 0.3333, 0.6667, 0.2141], ["Ga", 0.3333, 0.1667, 0.2141], ["Ga", 0.5, 0.5, 0.2141], ["Ga", 0.6667, 0.8333, 0.2141], ["Ga", 0.5, 0.0, 0.2141], ["Ga", 0.6667, 0.3333, 0.2141], ["Ga", 0.8333, 0.6667, 0.2141], ["Ga", 0.8333, 0.1667, 0.2141], ["N", 0.1667, 0.6667, 0.2273], ["N", 0.3333, 1.0, 0.2273], ["N", 0.1667, 0.1667, 0.2273], ["N", 0.3333, 0.5, 0.2273], ["N", 0.5, 0.8333, 0.2273], ["N", 0.5, 0.3333, 0.2273], ["N", 0.6667, 0.6667, 0.2273], ["N", 0.8333, 1.0, 0.2273], ["N", 0.6667, 0.1667, 0.2273], ["N", 0.8333, 0.5, 0.2273], ["N", 0.0, 0.8333, 0.2273], ["N", 1.0, 0.3333, 0.2273], ["H", 0.3333, 1.0, 0.2483], ["H", 0.1667, 0.1667, 0.2483], ["H", 0.3333, 0.5, 0.2483], ["H", 0.5, 0.8333, 0.2483], ["H", 0.6667, 0.6667, 0.2483], ["H", 0.6667, 0.1667, 0.2483], ["H", 0.8333, 0.5, 0.2483], ["H", 0.0, 0.8333, 0.2483], ["H", 1.0, 0.3333, 0.2483], ["Mg", 0.5076, 0.3547, 0.6283], ["N", 0.7084, 0.1895, 0.6709], ["Mg", 0.3183, 0.9719, 0.7564], ["Al", 0.1351, 0.6117, 0.8316], ["Mg", 0.4827, 0.6584, 0.7428], ["Mg", 0.7698, 0.4775, 0.9413], ["Mg", 0.1612, 0.8763, 0.8774], ["O", 0.9696, 0.8451, 0.663], ["O", 0.873, 0.6807, 0.6142], ["O", 0.6857, 0.6675, 0.7555], ["Al", 0.3162, 0.5367, 0.9424], ["Mg", 0.1796, 0.6727, 0.6428], ["Al", 0.9629, 0.8697, 0.8307], ["O", 0.4717, 0.8256, 0.8243], ["Mg", 0.6929, 0.2085, 0.7227], ["O", 0.6966, 0.6621, 0.6846], ["Al", 0.544, 0.2199, 0.7887], ["Mg", 0.3167, 0.3371, 0.7732], ["N", 0.4981, 0.964, 0.9583], ["N", 0.8653, 0.173, 0.9576], ["O", 0.1175, 0.9702, 0.8485], ["O", 0.007, 0.225, 0.9062], ["O", 0.8771, 0.6925, 0.8486], ["N", 0.5581, 0.8575, 0.6667], ["Mg", 0.8932, 0.8464, 0.9322], ["O", 0.04, 0.0096, 0.9575], ["O", 0.4525, 0.7858, 0.8841], ["N", 0.6876, 0.345, 0.6181], ["O", 0.2045, 0.3264, 0.7407], ["O", 0.3592, 0.029, 0.6677], ["O", 0.4979, 0.3294, 0.6673], ["O", 0.6509, 0.3802, 0.7181], ["O", 0.9878, 0.0757, 0.7609], ["O", 0.1953, 0.5018, 0.6551], ["N", 0.7071, 0.3071, 0.8079], ["O", 0.4244, 0.5504, 0.7787], ["Al", 0.312, 0.498, 0.6292], ["N", 0.9964, 0.8804, 0.794], ["Al", 0.5204, 0.8464, 0.6295], ["O", 0.0134, 0.0014, 0.6157], ["Mg", 0.6951, 0.0214, 0.9394], ["N", 0.4606, 0.5357, 0.9227], ["Mg", 0.9337, 0.5696, 0.8728], ["N", 0.4354, 0.588, 0.7038], ["Mg", 0.8681, 0.2874, 0.8311], ["O", 0.0271, 0.2612, 0.8458], ["O", 0.5197, 0.3666, 0.774], ["Al", 0.7165, 0.2661, 0.8898], ["Mg", 0.3615, 0.6956, 0.7921], ["N", 0.8514, 0.4304, 0.9041], ["Al", 0.1808, 0.1614, 0.7312], ["O", 0.8565, 0.2542, 0.7444], ["O", 0.1684, 0.6963, 0.8659], ["O", 0.3542, 0.6882, 0.6175], ["Mg", 0.4685, 0.246, 0.7394], ["Mg", 0.4224, 0.6639, 0.8491], ["Al", 0.5834, 0.549, 0.7821], ["Mg", 0.8404, 0.0089, 0.6298], ["Al", 0.3401, 0.1737, 0.6763], ["N", 0.5896, 0.3306, 0.9603], ["Mg", 0.5827, 0.7282, 0.9038], ["N", 0.2331, 0.6493, 0.9265], ["Mg", 0.8287, 0.8713, 0.7704], ["Al", 0.8836, 0.1485, 0.7706], ["O", 0.3792, 0.6731, 0.9684], ["N", 0.2305, 0.3563, 0.9587], ["Al", 0.1065, 0.6872, 0.7166], ["Al", 0.8626, 0.6828, 0.6812], ["O", 0.1717, 0.1391, 0.6619], ["N", 0.3351, 0.161, 0.6166], ["N", 0.1785, 0.8439, 0.6205], ["Mg", 0.9406, 0.3487, 0.9319], ["Mg", 0.0572, 0.7437, 0.7787], ["Al", 0.3397, 0.7947, 0.9514], ["Al", 0.1805, 0.1712, 0.626], ["Mg", 0.4302, 0.4617, 0.8843], ["Mg", 0.4105, 0.8988, 0.6865], ["O", 0.6651, 0.5859, 0.8138], ["Mg", 0.8494, 0.0832, 0.8836], ["O", 0.3132, 0.261, 0.8713], ["Al", 0.8432, 0.5135, 0.627], ["O", 0.2003, 0.7511, 0.8072], ["O", 0.8826, 0.5613, 0.7742], ["Mg", 0.523, 0.1452, 0.9418], ["Al", 0.0148, 0.8408, 0.6282], ["Mg", 0.3487, 0.9167, 0.8286], ["N", 0.5327, 0.1136, 0.7565], ["O", 0.2789, 0.5135, 0.8753], ["Mg", 0.2446, 0.5579, 0.6944], ["Mg", 0.0457, 0.1831, 0.9441], ["O", 0.0004, 0.5108, 0.6175], ["Mg", 0.0447, 0.6767, 0.9394], ["Al", 0.0102, 0.012, 0.6789], ["O", 0.4433, 0.8021, 0.7573], ["O", 0.7566, 0.9097, 0.9124], ["Mg", 0.0172, 0.3524, 0.6348], ["N", 0.8545, 0.6786, 0.9545], ["Al", 0.1211, 0.3378, 0.8155], ["Mg", 0.5894, 0.2062, 0.8409], ["Al", 0.1108, 0.0613, 0.7821], ["Mg", 0.6872, 0.3601, 0.6775], ["Mg", 0.6788, 0.9516, 0.8206], ["Mg", 0.2655, 0.1512, 0.8355], ["O", 0.1697, 0.7984, 0.745], ["N", 0.5113, 0.0092, 0.6191], ["N", 0.7154, 0.1348, 0.8594], ["O", 0.5724, 0.6318, 0.8651], ["Mg", 0.1437, 0.3126, 0.8777], ["O", 0.1064, 0.5307, 0.7223], ["Mg", 0.8526, 0.372, 0.7768], ["Al", 0.3448, 0.0085, 0.6307], ["O", 0.2211, 0.7348, 0.6855], ["Al", 0.7065, 0.029, 0.6822], ["O", 0.6323, 0.0016, 0.7168], ["O", 0.2355, 0.5322, 0.8209], ["O", 0.9558, 0.5, 0.8357], ["O", 0.6322, 0.1198, 0.9123], ["Al", 0.3972, 0.1738, 0.8871], ["N", 0.7233, 0.9863, 0.7793], ["O", 0.0632, 0.8404, 0.9119], ["O", 0.3563, 0.1457, 0.9227], ["O", 0.1987, 0.2306, 0.806], ["N", 0.478, 0.5142, 0.6196], ["O", 0.4178, 0.1167, 0.8163], ["O", 0.9673, 0.4931, 0.9597], ["O", 0.5725, 0.2855, 0.8767], ["O", 0.8345, 0.1798, 0.6175], ["Al", 0.5705, 0.7121, 0.6822], ["O", 0.202, 0.8349, 0.9619], ["O", 0.8436, 0.5375, 0.6623], ["N", 0.2648, 0.121, 0.7604], ["O", 0.9352, 0.6664, 0.7118], ["Al", 0.2732, 0.6571, 0.891], ["O", 0.3446, 0.2364, 0.7096], ["O", 0.6717, 0.8614, 0.6138], ["Al", 0.5875, 0.9732, 0.7551], ["Mg", 0.0674, 0.3798, 0.7457], ["O", 0.798, 0.8729, 0.8366], ["N", 0.9923, 0.315, 0.7901], ["Mg", 0.1858, 0.9806, 0.9393], ["Mg", 0.7862, 0.5666, 0.7395], ["O", 0.0597, 0.025, 0.7115], ["Al", 0.714, 0.689, 0.8436], ["Mg", 0.4994, 0.4458, 0.6986], ["Mg", 0.533, 0.9854, 0.8817], ["O", 0.8648, 0.0314, 0.6699], ["Mg", 0.4262, 0.3595, 0.9446], ["Al", 0.6775, 0.1796, 0.633], ["O", 0.3681, 0.0119, 0.8706], ["Mg", 0.809, 0.5233, 0.8141], ["N", 0.1635, 0.3215, 0.6159]]}, "structure_after_r2scan": {"lattice_angstrom": [[9.567, 5.524, 0.0], [-9.567, 5.524, 0.0], [0.0, 0.0, 48.517]], "sites_fractional": [["Ga", 0.0011, 0.5034, 0.5783], ["Ga", 0.1712, 0.8358, 0.5809], ["Ga", 0.0026, 0.0023, 0.575], ["Ga", 0.1655, 0.3332, 0.5778], ["Ga", 0.3349, 0.6712, 0.5777], ["Ga", 0.3369, 0.1682, 0.5783], ["Ga", 0.4944, 0.5071, 0.5821], ["Ga", 0.6659, 0.8346, 0.5769], ["Ga", 0.5016, 0.0039, 0.5794], ["Ga", 0.666, 0.3349, 0.579], ["Ga", 0.8337, 0.6698, 0.576], ["Ga", 0.8327, 0.1718, 0.5782], ["N", 0.167, 0.6694, 0.5659], ["N", 0.3343, 0.9995, 0.5651], ["N", 0.1687, 0.1681, 0.5641], ["N", 0.3298, 0.5035, 0.5648], ["N", 0.4998, 0.8366, 0.5648], ["N", 0.5014, 0.34, 0.5658], ["N", 0.6659, 0.668, 0.5654], ["N", 0.8353, 0.0048, 0.5653], ["N", 0.6666, 0.1686, 0.565], ["N", 0.8346, 0.5022, 0.565], ["N", 0.0041, 0.8357, 0.5649], ["N", 0.9986, 0.3363, 0.5652], ["Ga", 0.1669, 0.6674, 0.5252], ["Ga", 0.3334, 0.9998, 0.5252], ["Ga", 0.1681, 0.1676, 0.5243], ["Ga", 0.3336, 0.5006, 0.525], ["Ga", 0.4994, 0.8341, 0.5247], ["Ga", 0.5003, 0.3349, 0.5257], ["Ga", 0.6653, 0.6656, 0.525], ["Ga", 0.8333, 0.001, 0.5245], ["Ga", 0.666, 0.1668, 0.5249], ["Ga", 0.8331, 0.4993, 0.5247], ["Ga", 0.0016, 0.8334, 0.5245], ["Ga", 0.0, 0.3339, 0.5249], ["N", 0.0, 0.5, 0.5116], ["N", 0.1667, 0.8333, 0.5116], ["N", 0.0, 0.0, 0.5116], ["N", 0.1667, 0.3333, 0.5116], ["N", 0.3333, 0.6667, 0.5116], ["N", 0.3333, 0.1667, 0.5116], ["N", 0.5, 0.5, 0.5116], ["N", 0.6667, 0.8333, 0.5116], ["N", 0.5, 0.0, 0.5116], ["N", 0.6667, 0.3333, 0.5116], ["N", 0.8333, 0.6667, 0.5116], ["N", 0.8333, 0.1667, 0.5116], ["Ga", 0.0, 0.5, 0.4712], ["Ga", 0.1667, 0.8333, 0.4712], ["Ga", 0.0, 0.0, 0.4712], ["Ga", 0.1667, 0.3333, 0.4712], ["Ga", 0.3333, 0.6667, 0.4712], ["Ga", 0.3333, 0.1667, 0.4712], ["Ga", 0.5, 0.5, 0.4712], ["Ga", 0.6667, 0.8333, 0.4712], ["Ga", 0.5, 0.0, 0.4712], ["Ga", 0.6667, 0.3333, 0.4712], ["Ga", 0.8333, 0.6667, 0.4712], ["Ga", 0.8333, 0.1667, 0.4712], ["N", 0.1667, 0.6667, 0.458], ["N", 0.3333, 1.0, 0.458], ["N", 0.1667, 0.1667, 0.458], ["N", 0.3333, 0.5, 0.458], ["N", 0.5, 0.8333, 0.458], ["N", 0.5, 0.3333, 0.458], ["N", 0.6667, 0.6667, 0.458], ["N", 0.8333, 1.0, 0.458], ["N", 0.6667, 0.1667, 0.458], ["N", 0.8333, 0.5, 0.458], ["N", 0.0, 0.8333, 0.458], ["N", 1.0, 0.3333, 0.458], ["Ga", 0.1667, 0.6667, 0.4177], ["Ga", 0.3333, 1.0, 0.4177], ["Ga", 0.1667, 0.1667, 0.4177], ["Ga", 0.3333, 0.5, 0.4177], ["Ga", 0.5, 0.8333, 0.4177], ["Ga", 0.5, 0.3333, 0.4177], ["Ga", 0.6667, 0.6667, 0.4177], ["Ga", 0.8333, 1.0, 0.4177], ["Ga", 0.6667, 0.1667, 0.4177], ["Ga", 0.8333, 0.5, 0.4177], ["Ga", 0.0, 0.8333, 0.4177], ["Ga", 1.0, 0.3333, 0.4177], ["N", 0.0, 0.5, 0.4045], ["N", 0.1667, 0.8333, 0.4045], ["N", 0.0, 0.0, 0.4045], ["N", 0.1667, 0.3333, 0.4045], ["N", 0.3333, 0.6667, 0.4045], ["N", 0.3333, 0.1667, 0.4045], ["N", 0.5, 0.5, 0.4045], ["N", 0.6667, 0.8333, 0.4045], ["N", 0.5, 0.0, 0.4045], ["N", 0.6667, 0.3333, 0.4045], ["N", 0.8333, 0.6667, 0.4045], ["N", 0.8333, 0.1667, 0.4045], ["Ga", 0.0, 0.5, 0.3642], ["Ga", 0.1667, 0.8333, 0.3642], ["Ga", 0.0, 0.0, 0.3642], ["Ga", 0.1667, 0.3333, 0.3642], ["Ga", 0.3333, 0.6667, 0.3642], ["Ga", 0.3333, 0.1667, 0.3642], ["Ga", 0.5, 0.5, 0.3642], ["Ga", 0.6667, 0.8333, 0.3642], ["Ga", 0.5, 0.0, 0.3642], ["Ga", 0.6667, 0.3333, 0.3642], ["Ga", 0.8333, 0.6667, 0.3642], ["Ga", 0.8333, 0.1667, 0.3642], ["N", 0.1667, 0.6667, 0.351], ["N", 0.3333, 1.0, 0.351], ["N", 0.1667, 0.1667, 0.351], ["N", 0.3333, 0.5, 0.351], ["N", 0.5, 0.8333, 0.351], ["N", 0.5, 0.3333, 0.351], ["N", 0.6667, 0.6667, 0.351], ["N", 0.8333, 1.0, 0.351], ["N", 0.6667, 0.1667, 0.351], ["N", 0.8333, 0.5, 0.351], ["N", 0.0, 0.8333, 0.351], ["N", 1.0, 0.3333, 0.351], ["H", 0.3333, 1.0, 0.33], ["H", 0.1667, 0.1667, 0.33], ["H", 0.3333, 0.5, 0.33], ["H", 0.5, 0.8333, 0.33], ["H", 0.6667, 0.6667, 0.33], ["H", 0.6667, 0.1667, 0.33], ["H", 0.8333, 0.5, 0.33], ["H", 0.0, 0.8333, 0.33], ["H", 1.0, 0.3333, 0.33], ["Ga", 0.9902, 0.4903, 0.9977], ["Ga", 0.1677, 0.829, 0.0006], ["Ga", 0.0025, 0.9944, 0.997], ["Ga", 0.1704, 0.3339, 0.9965], ["Ga", 0.3355, 0.6609, 0.0047], ["Ga", 0.3356, 0.1666, 0.006], ["Ga", 0.4997, 0.4975, 0.0059], ["Ga", 0.6668, 0.8327, 0.0063], ["Ga", 0.5045, 0.9945, 0.9968], ["Ga", 0.655, 0.3282, 0.9968], ["Ga", 0.8369, 0.6617, 0.9937], ["Ga", 0.8372, 0.1704, 0.995], ["N", 0.1638, 0.6602, 0.013], ["N", 0.3368, 0.9984, 0.0127], ["N", 0.1647, 0.1627, 0.0124], ["N", 0.3326, 0.4934, 0.0153], ["N", 0.5015, 0.8328, 0.0154], ["N", 0.4979, 0.3326, 0.0161], ["N", 0.6696, 0.6648, 0.0122], ["N", 0.8377, 0.9986, 0.0118], ["N", 0.6662, 0.1649, 0.0113], ["N", 0.8258, 0.4944, 0.0121], ["N", 0.0006, 0.8299, 0.0119], ["N", 0.004, 0.3326, 0.0122], ["Ga", 0.1637, 0.6645, 0.0532], ["Ga", 0.3343, 0.9984, 0.0536], ["Ga", 0.1646, 0.1666, 0.0531], ["Ga", 0.3314, 0.4977, 0.0548], ["Ga", 0.4999, 0.8348, 0.0549], ["Ga", 0.5016, 0.3331, 0.0555], ["Ga", 0.6694, 0.6665, 0.0539], ["Ga", 0.8365, 0.0033, 0.0529], ["Ga", 0.6674, 0.1671, 0.0515], ["Ga", 0.8321, 0.4992, 0.0518], ["Ga", 0.9992, 0.8327, 0.0522], ["Ga", 0.0002, 0.3337, 0.052], ["N", 0.0, 0.5, 0.0667], ["N", 0.1667, 0.8333, 0.0667], ["N", 0.0, 0.0, 0.0667], ["N", 0.1667, 0.3333, 0.0667], ["N", 0.3333, 0.6667, 0.0667], ["N", 0.3333, 0.1667, 0.0667], ["N", 0.5, 0.5, 0.0667], ["N", 0.6667, 0.8333, 0.0667], ["N", 0.5, 0.0, 0.0667], ["N", 0.6667, 0.3333, 0.0667], ["N", 0.8333, 0.6667, 0.0667], ["N", 0.8333, 0.1667, 0.0667], ["Ga", 0.0, 0.5, 0.1071], ["Ga", 0.1667, 0.8333, 0.1071], ["Ga", 0.0, 0.0, 0.1071], ["Ga", 0.1667, 0.3333, 0.1071], ["Ga", 0.3333, 0.6667, 0.1071], ["Ga", 0.3333, 0.1667, 0.1071], ["Ga", 0.5, 0.5, 0.1071], ["Ga", 0.6667, 0.8333, 0.1071], ["Ga", 0.5, 0.0, 0.1071], ["Ga", 0.6667, 0.3333, 0.1071], ["Ga", 0.8333, 0.6667, 0.1071], ["Ga", 0.8333, 0.1667, 0.1071], ["N", 0.1667, 0.6667, 0.1203], ["N", 0.3333, 1.0, 0.1203], ["N", 0.1667, 0.1667, 0.1203], ["N", 0.3333, 0.5, 0.1203], ["N", 0.5, 0.8333, 0.1203], ["N", 0.5, 0.3333, 0.1203], ["N", 0.6667, 0.6667, 0.1203], ["N", 0.8333, 1.0, 0.1203], ["N", 0.6667, 0.1667, 0.1203], ["N", 0.8333, 0.5, 0.1203], ["N", 0.0, 0.8333, 0.1203], ["N", 1.0, 0.3333, 0.1203], ["Ga", 0.1667, 0.6667, 0.1606], ["Ga", 0.3333, 1.0, 0.1606], ["Ga", 0.1667, 0.1667, 0.1606], ["Ga", 0.3333, 0.5, 0.1606], ["Ga", 0.5, 0.8333, 0.1606], ["Ga", 0.5, 0.3333, 0.1606], ["Ga", 0.6667, 0.6667, 0.1606], ["Ga", 0.8333, 1.0, 0.1606], ["Ga", 0.6667, 0.1667, 0.1606], ["Ga", 0.8333, 0.5, 0.1606], ["Ga", 0.0, 0.8333, 0.1606], ["Ga", 1.0, 0.3333, 0.1606], ["N", 0.0, 0.5, 0.1738], ["N", 0.1667, 0.8333, 0.1738], ["N", 0.0, 0.0, 0.1738], ["N", 0.1667, 0.3333, 0.1738], ["N", 0.3333, 0.6667, 0.1738], ["N", 0.3333, 0.1667, 0.1738], ["N", 0.5, 0.5, 0.1738], ["N", 0.6667, 0.8333, 0.1738], ["N", 0.5, 0.0, 0.1738], ["N", 0.6667, 0.3333, 0.1738], ["N", 0.8333, 0.6667, 0.1738], ["N", 0.8333, 0.1667, 0.1738], ["Ga", 0.0, 0.5, 0.2141], ["Ga", 0.1667, 0.8333, 0.2141], ["Ga", 0.0, 0.0, 0.2141], ["Ga", 0.1667, 0.3333, 0.2141], ["Ga", 0.3333, 0.6667, 0.2141], ["Ga", 0.3333, 0.1667, 0.2141], ["Ga", 0.5, 0.5, 0.2141], ["Ga", 0.6667, 0.8333, 0.2141], ["Ga", 0.5, 0.0, 0.2141], ["Ga", 0.6667, 0.3333, 0.2141], ["Ga", 0.8333, 0.6667, 0.2141], ["Ga", 0.8333, 0.1667, 0.2141], ["N", 0.1667, 0.6667, 0.2273], ["N", 0.3333, 1.0, 0.2273], ["N", 0.1667, 0.1667, 0.2273], ["N", 0.3333, 0.5, 0.2273], ["N", 0.5, 0.8333, 0.2273], ["N", 0.5, 0.3333, 0.2273], ["N", 0.6667, 0.6667, 0.2273], ["N", 0.8333, 1.0, 0.2273], ["N", 0.6667, 0.1667, 0.2273], ["N", 0.8333, 0.5, 0.2273], ["N", 0.0, 0.8333, 0.2273], ["N", 1.0, 0.3333, 0.2273], ["H", 0.3333, 1.0, 0.2483], ["H", 0.1667, 0.1667, 0.2483], ["H", 0.3333, 0.5, 0.2483], ["H", 0.5, 0.8333, 0.2483], ["H", 0.6667, 0.6667, 0.2483], ["H", 0.6667, 0.1667, 0.2483], ["H", 0.8333, 0.5, 0.2483], ["H", 0.0, 0.8333, 0.2483], ["H", 1.0, 0.3333, 0.2483], ["Mg", 0.5, 0.3506, 0.6289], ["N", 0.7014, 0.188, 0.6712], ["Mg", 0.2994, 0.971, 0.7568], ["Al", 0.1183, 0.6045, 0.8323], ["Mg", 0.47, 0.6559, 0.7437], ["Mg", 0.7573, 0.468, 0.9419], ["Mg", 0.1464, 0.8668, 0.8781], ["O", 0.9597, 0.8415, 0.6634], ["O", 0.8672, 0.6772, 0.6145], ["O", 0.6704, 0.6646, 0.7563], ["Al", 0.305, 0.5253, 0.9426], ["Mg", 0.173, 0.6692, 0.6439], ["Al", 0.9493, 0.8669, 0.8318], ["O", 0.4553, 0.82, 0.8257], ["Mg", 0.6749, 0.2029, 0.7239], ["O", 0.6862, 0.6613, 0.685], ["Al", 0.5256, 0.2158, 0.7894], ["Mg", 0.2995, 0.3337, 0.7739], ["N", 0.4912, 0.9551, 0.9587], ["N", 0.8557, 0.1664, 0.9577], ["O", 0.1023, 0.9656, 0.8502], ["O", 0.9974, 0.2193, 0.9058], ["O", 0.8632, 0.6893, 0.8494], ["N", 0.5481, 0.8546, 0.6673], ["Mg", 0.8784, 0.8329, 0.9338], ["O", 0.0318, 0.0012, 0.9582], ["O", 0.4401, 0.7784, 0.8856], ["N", 0.6804, 0.3414, 0.6184], ["O", 0.1885, 0.3241, 0.741], ["O", 0.3509, 0.0259, 0.6685], ["O", 0.4876, 0.325, 0.6679], ["O", 0.6374, 0.378, 0.7188], ["O", 0.969, 0.0727, 0.7621], ["O", 0.1874, 0.498, 0.656], ["N", 0.6886, 0.3054, 0.8084], ["O", 0.4089, 0.5471, 0.7797], ["Al", 0.304, 0.494, 0.63], ["N", 0.9818, 0.8786, 0.7951], ["Al", 0.5124, 0.843, 0.6301], ["O", 0.0056, 0.9966, 0.6159], ["Mg", 0.6886, 0.0111, 0.9387], ["N", 0.4475, 0.5202, 0.9233], ["Mg", 0.9197, 0.5633, 0.8738], ["N", 0.4241, 0.585, 0.7046], ["Mg", 0.8478, 0.2859, 0.8298], ["O", 0.0112, 0.2521, 0.8477], ["O", 0.5029, 0.3634, 0.7748], ["Al", 0.702, 0.2583, 0.8901], ["Mg", 0.3445, 0.6896, 0.793], ["N", 0.8374, 0.4218, 0.9048], ["Al", 0.1665, 0.1599, 0.7315], ["O", 0.8393, 0.25, 0.7452], ["O", 0.1534, 0.6864, 0.8669], ["O", 0.3468, 0.6846, 0.618], ["Mg", 0.453, 0.2443, 0.7402], ["Mg", 0.4121, 0.6596, 0.8503], ["Al", 0.5677, 0.5453, 0.7828], ["Mg", 0.8312, 0.0031, 0.6306], ["Al", 0.3298, 0.1698, 0.6769], ["N", 0.5752, 0.3192, 0.9616], ["Mg", 0.5679, 0.7155, 0.9057], ["N", 0.2203, 0.6373, 0.9273], ["Mg", 0.8112, 0.8682, 0.7718], ["Al", 0.8636, 0.1434, 0.7716], ["O", 0.3736, 0.6644, 0.9682], ["N", 0.2179, 0.3459, 0.959], ["Al", 0.0939, 0.6843, 0.7174], ["Al", 0.8509, 0.6797, 0.6815], ["O", 0.1608, 0.1328, 0.6624], ["N", 0.3273, 0.1569, 0.6172], ["N", 0.172, 0.8404, 0.6212], ["Mg", 0.9308, 0.3413, 0.932], ["Mg", 0.0415, 0.7408, 0.7797], ["Al", 0.3323, 0.7857, 0.9514], ["Al", 0.1722, 0.1668, 0.6265], ["Mg", 0.4248, 0.4536, 0.8845], ["Mg", 0.4018, 0.8954, 0.6883], ["O", 0.6506, 0.5862, 0.8144], ["Mg", 0.8674, 0.1158, 0.8749], ["O", 0.2993, 0.2519, 0.872], ["Al", 0.8356, 0.5098, 0.6276], ["O", 0.1833, 0.7447, 0.8083], ["O", 0.8675, 0.5591, 0.7747], ["Mg", 0.5128, 0.1346, 0.9421], ["Al", 0.0075, 0.8368, 0.6288], ["Mg", 0.3327, 0.9104, 0.8294], ["N", 0.5146, 0.1093, 0.7572], ["O", 0.271, 0.5082, 0.8757], ["Mg", 0.231, 0.5511, 0.6958], ["Mg", 0.0327, 0.1723, 0.9438], ["O", 0.9924, 0.5058, 0.6182], ["Mg", 0.0363, 0.6666, 0.9402], ["Al", 0.9989, 0.0073, 0.6795], ["O", 0.426, 0.7962, 0.7582], ["O", 0.7364, 0.8794, 0.9186], ["Mg", 0.0078, 0.3469, 0.636], ["N", 0.8477, 0.6676, 0.9559], ["Al", 0.1012, 0.3302, 0.8166], ["Mg", 0.5723, 0.202, 0.8413], ["Al", 0.093, 0.0585, 0.7827], ["Mg", 0.6779, 0.3566, 0.6783], ["Mg", 0.6615, 0.9497, 0.8217], ["Mg", 0.249, 0.1445, 0.8359], ["O", 0.1546, 0.7946, 0.746], ["N", 0.5045, 0.0066, 0.6196], ["N", 0.7013, 0.132, 0.8585], ["O", 0.5619, 0.627, 0.8661], ["Mg", 0.1426, 0.3096, 0.8787], ["O", 0.0911, 0.5269, 0.7232], ["Mg", 0.8327, 0.368, 0.777], ["Al", 0.3382, 0.0053, 0.6315], ["O", 0.2107, 0.7313, 0.6866], ["Al", 0.6955, 0.0265, 0.683], ["O", 0.6131, 0.9961, 0.717], ["O", 0.2158, 0.5228, 0.8216], ["O", 0.9389, 0.4948, 0.8366], ["O", 0.6195, 0.1109, 0.9122], ["Al", 0.3822, 0.1632, 0.8878], ["N", 0.7031, 0.9814, 0.7804], ["O", 0.0521, 0.8279, 0.9129], ["O", 0.3439, 0.1364, 0.9234], ["O", 0.1801, 0.2254, 0.8071], ["N", 0.4681, 0.5077, 0.62], ["O", 0.3999, 0.1105, 0.817], ["O", 0.9582, 0.483, 0.9605], ["O", 0.5569, 0.2775, 0.8777], ["O", 0.8265, 0.1745, 0.6179], ["Al", 0.5587, 0.7091, 0.683], ["O", 0.196, 0.8276, 0.9623], ["O", 0.8325, 0.5344, 0.6627], ["N", 0.2477, 0.1204, 0.7611], ["O", 0.9232, 0.6643, 0.7122], ["Al", 0.2605, 0.6488, 0.8917], ["O", 0.3304, 0.2321, 0.71], ["O", 0.6633, 0.8573, 0.6143], ["Al", 0.5677, 0.9679, 0.756], ["Mg", 0.0498, 0.3748, 0.7465], ["O", 0.7856, 0.8733, 0.8383], ["N", 0.9689, 0.3075, 0.7919], ["Mg", 0.1742, 0.9696, 0.9397], ["Mg", 0.7737, 0.567, 0.7401], ["O", 0.0442, 0.0217, 0.7124], ["Al", 0.7019, 0.6882, 0.8443], ["Mg", 0.4898, 0.4435, 0.6991], ["Mg", 0.5238, 0.9775, 0.8817], ["O", 0.854, 0.0276, 0.6706], ["Mg", 0.4104, 0.3443, 0.9444], ["Al", 0.6704, 0.1767, 0.6335], ["O", 0.3538, 0.002, 0.8714], ["Mg", 0.7928, 0.5207, 0.8147], ["N", 0.1554, 0.3174, 0.6166]]}, "definitions": "The barrier for holes is the channel's valence edge less the insulator's, and that for electrons is the insulator's conduction edge less the channel's. By our own rule, the glass's valence edge passes over one filled level for every 20 anions, which in oxides usually puts it 0.2 to 0.7 eV under the highest, and with nitrogen can put it further. Its conduction edge passes over up to as many empty levels that are spread over fewer than ten atoms.", "run_times": ["r²SCAN and HSE06 on the channel's crystal (4 atoms): 11 s on 16 vCPUs (Intel Xeon).", "melt, quench and vibrations of the glass with PET-MAD, 6 runs (133 atoms): 1,603 to 4,838 s each on 4 vCPUs (AMD EPYC, Intel Xeon).", "r²SCAN relaxation of the glass in the DFT code, 6 runs (133 atoms): 153 to 515 s each on 16 vCPUs (Intel Xeon).", "levels of the glass in the DFT code, once with HSE06 and twice with dielectric-dependent PBE0, 6 runs (133 atoms): 308 to 2,222 s each on 16 vCPUs (Intel Xeon).", "melt and quench of the insulator on the channel with PET-MAD, 10 runs (319 atoms): 1,259 to 1,819 s each on 16 vCPUs (AMD EPYC, Intel Xeon).", "r²SCAN relaxation of the stack in the DFT code, 10 runs (409 atoms): 436 to 784 s each on 16 vCPUs (Intel Xeon)."]}